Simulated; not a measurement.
{"formula": "BaIr2O6", "space_group": "P-31m", "property": "phonon spectrum", "method": {"name": "harmonic phonons by finite displacements in r²SCAN", "program": "The DFT code for the forces and phonopy 4.13 for the interpolation, with our own scripts for the force constants and sums", "known_error": "In our tests on crystals that r²SCAN makes magnetic metals, the highest optical frequency at Γ, without any longitudinal shift, was typically 4% from the measured one and at worst 19% (12 crystals), but it gave a stable ferromagnet (hcp Co) a large imaginary mode in two programs."}, "notes": ["The force constants are from frozen waves at 4 distinct wavevectors, on a superlattice that is at least 10 Å across. The softest waves were calculated again with more k-points.", "The electrons are smeared by 0.15 eV, which weakens any anomaly that comes from the Fermi surface.", "The sums over the modes are given whether or not the crystal survives to each temperature, and leave out anharmonicity, thermal expansion, the electrons' part and the spins' part.", "The k-points can move a metal's low modes far: in our tests a denser mesh raised one by half in one metal, and made a large imaginary one real in another.", "The spectrum is that of this magnetic state, and weak moments that the real metal lacks could hide an instability.", "An instability that the Fermi surface causes between the calculated wavevectors could be missed, as could a weak one to a uniform strain.", "The Debye temperature is that of a Debye spectrum with the same mean frequency, and can lie far from the usual one, which rests on the sound waves.", "Wavevectors q are in the reciprocal axes of the conventional cell.", "The values leave out spin–orbit coupling.", "The remaining notes are on the crystal's structure and ground state.", "Without a U, r²SCAN can turn an insulating oxide or halide with moments into a metal.", "r²SCAN can give a metal moments that are too large, or that the real one lacks, and can choose the wrong order."], "caution": "Some of these results are doubtful; see the notes after them.", "values": {"has_imaginary_modes": false, "highest_frequency_cm-1": 681, "optical_frequencies_at_gamma_cm-1": [83, 83, 95, 174, 205, 205, 216, 275, 275, 276, 276, 291, 470, 470, 470, 470, 558, 570, 586, 586, 596, 596, 611, 681], "frequencies_at_zone_boundary_cm-1": {"L": [20, 64, 73, 93, 96, 98, 149, 179, 217, 217, 238, 245, 254, 326, 333, 428, 486, 497, 547, 557, 564, 595, 599, 605, 609, 622, 622], "M": [42, 58, 78, 79, 93, 96, 151, 176, 213, 225, 238, 249, 255, 326, 330, 428, 473, 507, 515, 550, 559, 586, 605, 615, 620, 623, 632], "A": [44, 44, 68, 72, 72, 107, 176, 202, 202, 232, 267, 267, 278, 286, 286, 467, 467, 488, 488, 560, 575, 575, 597, 597, 609, 638, 641]}, "dispersion_cm-1": {"(ζ, 0, 0)": {"ζ = 0": [0, 0, 0, 83, 83, 95, 174, 205, 205, 216, 275, 275, 276, 276, 291, 470, 470, 470, 470, 558, 570, 586, 586, 596, 596, 611, 681], "ζ = 1/4": [19, 44, 75, 78, 93, 103, 144, 191, 206, 230, 250, 266, 269, 298, 306, 454, 475, 489, 497, 555, 562, 586, 595, 601, 609, 619, 664], "ζ = 1/2": [42, 58, 78, 79, 93, 96, 151, 176, 213, 225, 238, 249, 255, 326, 330, 428, 473, 507, 515, 550, 559, 586, 605, 615, 620, 623, 632]}, "(ζ, ζ, 0)": {"ζ = 0": [0, 0, 0, 83, 83, 95, 174, 205, 205, 216, 275, 275, 276, 276, 291, 470, 470, 470, 470, 558, 570, 586, 586, 596, 596, 611, 681], "ζ = 1/3*": [54, 54, 74, 85, 85, 94, 172, 172, 190, 236, 236, 253, 283, 283, 345, 407, 502, 502, 521, 550, 550, 603, 612, 614, 614, 622, 622], "ζ = 1/2": [42, 58, 78, 79, 93, 96, 151, 176, 213, 225, 238, 249, 255, 326, 330, 428, 473, 507, 515, 550, 559, 586, 605, 615, 620, 623, 632]}, "(0, 0, ζ)": {"ζ = 0": [0, 0, 0, 83, 83, 95, 174, 205, 205, 216, 275, 275, 276, 276, 291, 470, 470, 470, 470, 558, 570, 586, 586, 596, 596, 611, 681], "ζ = 1/4*": [28, 28, 48, 78, 78, 101, 175, 203, 203, 224, 269, 269, 283, 283, 285, 467, 467, 480, 480, 559, 581, 581, 593, 597, 597, 610, 672], "ζ = 1/2": [44, 44, 68, 72, 72, 107, 176, 202, 202, 232, 267, 267, 278, 286, 286, 467, 467, 488, 488, 560, 575, 575, 597, 597, 609, 638, 641]}}, "density_of_states": {"bin_width_cm-1": 40, "percent_of_modes": [2, 10, 9, 4, 5, 9, 9, 4, 3, 0, 2, 3, 8, 6, 9, 14, 2, 0]}, "mean_frequency_cm-1": 345, "mean_frequency_by_element_cm-1": {"Ba": 82, "Ir": 192, "O": 440}, "debye_temperature_of_the_mean_frequency_K": 662, "widest_gap_cm-1": 59, "branch_groups": [{"branches": 15, "range_cm-1": [0, 348], "kinetic_energy_percent": {"O": 44, "Ir": 36, "Ba": 20}}, {"branches": 12, "range_cm-1": [407, 681], "kinetic_energy_percent": {"O": 95}}], "zero_point_energy_meV_per_atom": 64.2, "vibrational_free_energy_meV_per_atom": {"50 K": 64, "100 K": 61, "200 K": 49, "298 K": 29, "600 K": -67, "1000 K": -250}, "vibrational_entropy_J_per_K_mol_atoms": {"50 K": 3.0, "100 K": 7.4, "200 K": 15.7, "298 K": 22.6, "600 K": 37.6, "1000 K": 49.7}, "isochoric_heat_capacity_J_per_K_mol_atoms": {"50 K": 4.5, "100 K": 8.8, "200 K": 15.3, "298 K": 19.1, "600 K": 23.2, "1000 K": 24.3}, "isochoric_specific_heat_at_298_K_J_per_g_K": 0.279, "mean_on_site_force_constant_N_per_m": {"Ba": 62, "Ir": 663, "O": 210}, "rms_displacement_along_one_axis_at_298_K_Å": null, "rms_displacement_along_one_axis_at_0_K_Å": null, "rms_displacement_by_axis_at_298_K_Å": null}, "structure": {"cell": {"a": 5.315, "c": 5.555}, "sites": [["Ba", "1a", 0, 0, 0], ["Ir", "2d", "1/3", "2/3", 0.5], ["O", "6k", 0.3949, 0, 0.3065]], "relaxed_in": "r²SCAN", "starting_structure": "a calculated one from the Open Quantum Materials Database"}, "ground_state": {"method": "r²SCAN", "program": "dft", "energy_above_hull_meV_per_atom": 21, "magnetic_order": "antiferromagnetic"}, "notes_on_the_results": {"notes": ["No mode is imaginary at the wavevectors that were calculated. Between them the interpolation dips to 9i cm⁻¹ in a few modes, which is probably its own error. Calculated directly at q = (1/4, 0, 0), where it gave 9i, the lowest mode is 19 cm⁻¹.", "The zone's boundary is listed only where a wave doubles the cell. The softest mode there has 51% of its kinetic energy on Ir, 33% on Ba and 17% on O, and moves the atoms mostly perpendicular to c.", "The displacements are unsettled and may be far off, and the sums at 50 to 200 K are less sure than the rest, since they rest on the longest waves, which the interpolation makes too soft.", "It's calculated as a metal, without LO–TO splitting, so if the real crystal has a gap, the top of each band of modes may be too low.", "The forces are those of its calculated antiferromagnetic order at 0 K.", "The dispersion's lines are in the reciprocal axes of the conventional cell, and run from Γ up to the wave that doubles the primitive cell. A point with * is interpolated, which is least sure for the lowest branches, and can make a real mode imaginary. Here the interpolation may well make the lowest modes too soft.", "The remaining notes are on the crystal's structure and ground state.", "Spin–orbit coupling takes the ground state's density of states at the Fermi level from 0.10 to 0.03 per eV per atom.", "The moments vanish in a run with spin–orbit coupling, so the magnetic order that is given may exist only without it."]}, "run_times": {"this_property": ["r²SCAN single point, 39 runs (spin-polarised): from 56 s (18 atoms, 432 k-points) to 5.5 min (36 atoms, 216 k-points) on 16 vCPUs (AMD EPYC), summing to 2.2 h.", "r²SCAN single point, 8 runs (36 atoms, 576 k-points, spin-polarised): 5.3 to 7.6 min each on 32 vCPUs (AMD EPYC), summing to 54 min.", "phonopy, phonon spectrum and thermal properties from given force constants (9 atoms): 2 s on 4 vCPUs (AMD EPYC).", "phonopy, phonon density of states from given force constants (9 atoms): 1 s on 4 vCPUs (AMD EPYC).", "phonopy, phonon dispersion from given force constants (9 atoms): 2 s on 4 vCPUs (AMD EPYC).", "Together these used 64 vCPU-hours."]}}